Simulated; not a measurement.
{"formula": "MnAl2Te4", "space_group": "I-42m", "property": "thermal expansion", "method": {"name": "the quasi-harmonic approximation to first order (Grüneisen's relation), by finite displacements in r²SCAN+rVV10", "program": "The DFT code for the forces and stresses, with our own scripts for the phonons and their sums", "known_error": "In our test of r²SCAN on 31 insulators without moments, mostly simple and all bonded in three dimensions, the mean coefficient near 300 K was typically 9% from the measured one, and nine in ten were within 20%, while the seven whose axes were compared, all uniaxial, were typically 1 × 10⁻⁶/K off along an axis and 4 at worst, which a crystal that expands more may exceed."}, "notes": ["The phonons are frozen waves at 3 special wavevectors, in supercells of up to 28 atoms, with the crystal pulled and pushed by up to 0.8%.", "The modes and the stiffness are kept as at 0 K, so above 300 K a real crystal's coefficient usually rises further than these do.", "The full quasi-harmonic approximation, which lets the crystal soften as it swells and here, as a simplification, takes each frequency as a straight line in the strain, tends to overshoot in insulators.", "The listed modes are at the volume of 0 K, and their Grüneisen parameters are for pressure from all sides. A single mode's is less sure than a group's, above all at a low frequency.", "Left out are defects, melting and other changes of phase, and any anharmonicity beyond the modes' shift with strain.", "The spins are held in their order of 0 K at every temperature, so the change of volume as that order is lost, as in Invar, is left out too, as is their heat capacity.", "Heat's excitation of an ion's low-lying d or f levels isn't calculated, so where such levels are unequally filled the axes can be far off.", "A mean coefficient is over the directions, and at one temperature unless a range is named. The bulk moduli are Reuss's bound. Those at 0 and 300 K are the static lattice's at those temperatures' volumes, so they have only the softening that comes from swelling. The modes are grouped by frequency, and their Grüneisen parameters are weighted by heat capacity. Those, the thermal pressures and any compliances are at the volume of 0 K with zero-point motion, and the mean coefficient is the thermal pressure over three times the modulus there.", "Wavevectors q are in the reciprocal axes of the conventional cell.", "The values leave out spin–orbit coupling.", "The remaining notes are on the crystal's structure and ground state.", "A real form can lie above another if it is made at high pressure or temperature. DFT can also misrank two forms, as r²SCAN puts rutile above anatase, and hcp Co above bcc.", "Without a U, the gap in r²SCAN+rVV10 of a compound with moments on an open d shell can be several times too narrow.", "With spin–orbit coupling a gap in r²SCAN+rVV10 is usually too narrow, so it needn't be nearer the real one than the gap without.", "r²SCAN+rVV10 can choose the wrong magnetic order, or give one to a crystal that really has none."], "caution": "The crystal's structure or ground state is in some doubt; see the notes after the results.", "values": {"mean_linear_expansion_at_300_K_1e-6_per_K": 7.5, "expansion_by_axis_at_300_K_1e-6_per_K": {"a": 6.6, "b": 6.6, "c": 9.1}, "thermal_pressure_by_axis_at_300_K_MPa_per_K": {"a": 0.8, "b": 0.8, "c": 0.72}, "compliances_at_0_K_per_TPa": {"S11 + S12": 15.4, "S13": -7.88, "S33": 30.1}, "mean_linear_expansion_by_temperature_1e-6_per_K": {"100 K": 4.5, "200 K": 6.8, "300 K": 7.5, "400 K": 7.7, "500 K": 7.9, "700 K": 8.0, "1000 K": 8.1, "1300 K": 8.1}, "mean_linear_expansion_from_300_to_1000_K_1e-6_per_K": 7.9, "fully_quasi_harmonic_expansion_at_300_K_1e-6_per_K": 7.7, "mean_gruneisen_parameter_at_300_K": 0.61, "mean_frequency_by_third_of_the_modes_cm-1": {"lowest": 57, "middle": 133, "highest": 286}, "gruneisen_parameter_by_third_of_the_modes": {"lowest": 0.2, "middle": 0.8, "highest": 0.9}, "part_of_mean_expansion_by_third_of_the_modes_1e-6_per_K": {"lowest": 0.9, "middle": 3.3, "highest": 3.2}, "thermal_pressure_at_300_K_MPa_per_K": 0.76, "zero_point_swelling_percent_of_volume": 0.34, "volume_at_300_K_Å3_per_atom": 31.48, "density_at_300_K_g_per_cm3": 4.67, "static_bulk_modulus_GPa": 34, "bulk_modulus_at_0_K_GPa": 34, "bulk_modulus_at_300_K_GPa": 33, "heat_capacity_at_constant_pressure_at_300_K_J_per_K_mol_atoms": 23.5, "specific_heat_at_300_K_J_per_g_K": 0.265, "calculated_wavevectors": [{"at": "q = (1/4, 0, 1/4)", "percent_of_zone": 25.0, "modes_as_cm-1_and_gruneisen_parameter": [[27, 0.6], [36, 0.4], [48, 1.4], [63, 0.0], [71, -0.2], [73, 0.1], [75, 0.0], [83, 0.2], [90, 0.2], [104, 1.2], [132, 0.8], [134, 0.7], [187, 0.9], [197, 1.45], [199, 1.4], [273, 0.91], [285, 1.07], [296, 0.72], [301, 0.66], [307, 0.65], [342, 0.63]]}, {"at": "q = (1/4, 0, 3/4)", "percent_of_zone": 25.0, "modes_as_cm-1_and_gruneisen_parameter": [[37, 0.4], [47, 0.5], [57, 0.7], [60, 0.2], [67, 0.1], [70, -0.3], [75, 0.6], [79, 0.1], [87, 0.0], [111, 1.1], [123, 0.8], [136, 0.9], [190, 0.92], [197, 1.44], [200, 1.26], [273, 0.91], [281, 0.78], [284, 1.06], [306, 0.69], [310, 0.65], [349, 0.62]]}, {"at": "q = (1/2, 1/4, 1/4)", "percent_of_zone": 50.0, "modes_as_cm-1_and_gruneisen_parameter": [[42, 0.0], [48, 0.3], [52, -0.4], [58, 0.5], [62, -0.1], [66, 0.0], [70, 0.6], [83, 0.7], [93, 0.4], [118, 0.9], [129, 0.8], [132, 0.7], [187, 0.88], [198, 1.4], [199, 1.41], [276, 0.88], [278, 0.88], [304, 0.69], [307, 0.7], [318, 0.77], [322, 0.71]]}]}, "structure": {"cell": {"a": 5.928, "c": 12.443}, "sites": [["Mn", "2a", 0, 0, 0], ["Al", "4d", 0, 0.5, 0.25], ["Te", "8i", 0.2306, 0.2306, 0.3783]], "relaxed_in": "r²SCAN+rVV10", "starting_structure": "a calculated one from the Materials Project"}, "ground_state": {"method": "r²SCAN+rVV10", "program": "dft", "energy_above_hull_meV_per_atom": 10, "magnetic_order": "antiferromagnetic"}, "notes_on_the_results": {"notes": ["As a check, a set that samples the zone more coarsely (2 special wavevectors, in supercells of up to 28 atoms) gives a mean coefficient of 7.6 × 10⁻⁶/K and a mean Grüneisen parameter of 0.62, both at 300 K. Along an axis the two sets' coefficients differ by up to 1.9 × 10⁻⁶/K. Both sets were chosen by the learned potential PET-OMat, which gives 2.0 × 10⁻⁶/K for the mean coefficient at 300 K, on a structure that the potential relaxed and DFT didn't.", "In the coarser set of wavevectors, the Grüneisen parameters of the groups of modes differ by up to 0.08, and their mean frequencies by up to 3%.", "Modes with a negative Grüneisen parameter cancel 3% of what the rest adds to the mean coefficient. In the coarser set that share is 10%.", "In DFT the crystal has no imaginary mode at the wavevectors that were calculated for these numbers, near the volume that zero-point motion gives it. It is stable throughout the zone in the learned potential PET-OMat, on a structure that the potential relaxed and DFT didn't.", "A separate calculation of its harmonic spectrum, by frozen waves, found no imaginary mode at its own wavevectors.", "The remaining notes are on the crystal's structure and ground state.", "The crystal lies 10 meV per atom above another structure of this formula, one built by analogy with a form of MnIn₂Te₄, in space group I-4."]}, "run_times": {"this_property": ["The learned potential PET-OMat, relaxation, and quasi-harmonic phonons in supercells (7-atom unit cell): 95 s on 4 vCPUs (AMD EPYC).", "r²SCAN+rVV10 single point, 292 runs (spin-polarised): from 9 s (14 atoms, 72 k-points) to 2.6 min (28 atoms, 36 k-points) on 16 vCPUs, summing to 3.8 h.", "Together these used 61 vCPU-hours."]}}